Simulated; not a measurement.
{"formula": "GdRh2", "space_group": "Fd-3m", "property": "relaxed structure and ground state", "method": {"name": "AM05", "program": "VASP 6.6.1", "in_general": "The crystal is relaxed with density functional theory in VASP, a plane-wave PAW code, using AM05, a GGA functional, with spin. DFT starts from a learned potential's guess (PET-MAD or PET-OMat) where that lies near the starting structure, and from the starting structure too where the guess goes far. A few collinear magnetic orders are tried wherever a moment survives, and the relaxation keeps the starting symmetry unless such an order lowers it. All this is at 0 K, for perfectly ordered crystals, without zero-point energy, spin–orbit coupling, a Hubbard U or long-range dispersion forces. VASP gives the energies, forces and stresses, and our own optimiser moves the atoms and the cell, with the stress corrected for the finite cutoff."}, "caution": "Some of these results are doubtful; see the notes after them.", "values": {"volume_Å3_per_atom": 17.26, "density_g_per_cm3": 11.64, "formation_energy_eV_per_atom": -0.691, "band_gap_eV": 0.0, "magnetic_order": "ferromagnetic", "net_spin_moment_μB_per_formula_unit": 6.98, "largest_atomic_spin_moment_μB": 6.96}, "structure": {"origin_choice": 2, "cell": {"a": 7.454}, "sites": [["Gd", "8a", 0.125, 0.125, 0.125], ["Rh", "16d", 0.5, 0.5, 0.5]], "relaxed_in": "AM05", "starting_structure": "a calculated one from the Materials Project", "before_relaxation": {"space_group": "Fd-3m", "origin_choice": 2, "cell": {"a": 7.531}, "sites": [["Gd", "8a", 0.125, 0.125, 0.125], ["Rh", "16d", 0.5, 0.5, 0.5]]}}, "notes_on_the_results": {"notes": ["Relaxed GdRh₂: space group Fd-3m, 6 atoms in the primitive cell, 17.26 Å³ per atom, 11.64 g/cm³", "Neighbours: Gd has 12 Rh at 3.09 Å and 4 Gd at 3.23 Å. Rh has 6 Rh at 2.64 Å and 6 Gd at 3.09 Å [icosahedron].", "Formation energy: −0.691 eV per atom, from hcp Gd (space group P6_3/mmc, antiferromagnetic in AM05, unlike the real metal) and fcc Rh (space group Fm-3m).", "Magnetism: undecided, since the lowest states are too close to rank with confidence. One has opposed spins and no net moment, and the results here are for another, which is ferromagnetic, with a net moment of 6.98 μB per formula unit (μ₀M = 1.572 T). The moments within atomic spheres, whose radii are about 0.4 of each atom's shortest bond and so grow with it, are Gd 6.96, Rh −0.05 μB.", "This is the lowest state found from five collinear starts. On the structure relaxed from parallel spins, rougher runs with fewer k-points give the states these energies in meV per Gd, by the share of Gd–Gd pairs that are opposed: parallel, 0; 3/4 at 3.23 Å, +3.9; half at 3.23 Å, +4.7; 1/4 at 3.23 Å, +4.9; all at 3.23 Å, +7.4. With the full k-points, and relaxed only where that promised a gain, the best other state lies 3.5 meV per Gd higher.", "Band gap (AM05): none, so it is a metal. The density of states at the Fermi level, averaged over about 0.1 eV, is 0.49 per eV per atom. Its spin polarisation is 4%, in favour of the minority spin."]}, "run_times": {"this_calculation": ["VASP, AM05 single point, 9 runs (spin-polarised): from 91 s (6 atoms, 6×6×6 k-mesh, light settings) to 11 min (12 atoms, 256 k-points) on 16 vCPUs, summing to 35 min.", "The learned potential PET-OMat, finite-difference Hessian to precondition DFT's relaxation (6 atoms): 12 s on 4 vCPUs (AMD EPYC).", "VASP, AM05 relaxation (6 atoms, 6×6×6 k-mesh, spin-polarised, 4 steps): 5.9 min on 16 vCPUs (Intel Xeon).", "VASP, AM05 single point with band energies (6 atoms, 8×8×8 k-mesh, bands at 45 k-points, spin-polarised): 2.7 min on 16 vCPUs (AMD EPYC).", "Together these used 12 vCPU-hours."]}}